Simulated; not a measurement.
{"formula": "KBaAu3H6", "space_group": "R3", "property": "spin–orbit splittings at the band edges", "method": {"name": "r²SCAN with spin–orbit coupling", "program": "dft", "known_error": "In our tests on 11 semiconductors with no atom heavier than tellurium, r²SCAN's split-off energies were typically 5% under the measured ones (in Carrier and Wei, arXiv:cond-mat/0403409), while its gaps are usually too narrow, and its spin splittings have had only one test against measurement (Sakano et al., arXiv:1205.3005)."}, "notes": ["The bands, and so the gap, were made self-consistent with spin–orbit coupling, with no atom moved.", "Coordinates of k are in the reciprocal axes of the conventional cell.", "The remaining notes are on the crystal's structure and ground state.", "The gap in r²SCAN is typically 20 to 30% too narrow, by our tests.", "With spin–orbit coupling a gap in r²SCAN is usually too narrow, so it needn't be nearer the real one than the gap without."], "structure": {"cell": {"a": 7.718, "c": 14.364}, "sites": [["K", "3a", 0, 0, 0], ["Ba", "3a", 0, 0, 0.4482], ["Au", "9b", 0.0691, 0.521, 0.9032], ["H", "9b", 0.0145, 0.2881, 0.3316], ["H", "9b", 0.0281, 0.7616, 0.1411]], "relaxed_in": "r²SCAN", "starting_structure": "a calculated one from the Alexandria database"}, "values": {"r²SCAN_gap_without_the_coupling_eV": 2.79, "r²SCAN_gap_with_the_coupling_eV": 2.56, "valence_top_at": "near k = (0, 0, 1)", "conduction_bottom_at": "near k = (0, 0, 1.42)", "valence_spin_splitting_meV": 110, "conduction_spin_splitting_meV": 19, "conduction_spin_splitting_coefficient_α_eV_Å": 0.29}, "ground_state": {"method": "r²SCAN", "program": "dft", "energy_above_hull_meV_per_atom": 74, "magnetic_order": "none"}, "notes_on_the_results": {"notes": ["Without the coupling, neither edge is a threefold level that lies clear of the other bands, so no split-off energy is given.", "Spins at the valence edge: the band's two branches lie 105 meV apart, with their spins along [0 0 1]. The edge is a valley away from the k-points at which time reversal makes them meet, so it has no linear coefficient. Of such points the band comes nearest to the edge at the zone-boundary point k = (0, 0, 1.5), 25 meV lower, near which its branches part by 2αk, with α of 0.24 eV Å along [0 0 1] and next to nothing across it.", "Spins at the conduction edge: the band's two branches lie 19 meV apart. The edge lies 0.034 Å⁻¹ from the zone-boundary point k = (0, 0, 1.5), where time reversal makes them meet, and 4.9 meV lower than the band there. Near that point they part by 2αk, with a linear coefficient α of 0.29 eV Å along [0 0 1] and 0.19 across it. The spins mix Rashba's pattern with a radial one. Their component along any one axis makes up at most 53% of their squared length, with each direction of k weighted by its splitting squared. Rashba's pattern makes up 29% of the spins' squared length, with the same weights."]}, "run_times": {"this_property": ["r²SCAN+SOC single point with band energies (11 atoms, 50 k-points, with a search for the band edges over many further k-points): 40 s on 16 vCPUs (Intel Xeon)."]}}